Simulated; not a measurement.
{"formula": "Ba3SiO5", "space_group": "I4/mcm", "property": "point defect", "of": {"defect": "interstitial H"}, "method": {"name": "HSE06 supercell at one k-point, with the atoms held where r²SCAN left them after a search in PBEsol, and corrected for its size", "program": "VASP 6.6.1, with our DFT code for the band gap and the permittivities, and pydefect 0.10.1 for the correction", "known_error": "Hydrogen's levels were 0.09 eV from measured ones on average in eight semiconductors, though in wide gaps it came out deep where a shallow state is also seen."}, "notes": ["Charges from +1 to −1 were calculated, in a supercell of 72 atoms whose images lie 10.3 Å apart. There, at one mean-value k-point, away from Γ, VASP relaxed twelve defect structures with PBEsol, and then, with r²SCAN, the best at each charge that the defect held. A relaxation stops, often at its first step in the second functional, once it is predicted to gain under 4 meV more in the first or 8 meV in the second, and that gain is counted. One that runs out of steps may have up to 50 meV left. The size correction (after Kumagai and Oba) uses a static permittivity of 20 to 28 by axis.", "Only its likeliest places were calculated, so a lower one may have been missed. Only the nearest neighbours are listed, so longer bonds may be left out.", "The remaining notes are on the crystal's structure and ground state.", "The gap in r²SCAN is typically 20 to 30% too narrow, by our tests."], "caution": "Some of these results are doubtful; see the notes after them.", "values": {"host_band_gap_eV": 5.01, "stable_charges": [1, -1], "transition_levels": [{"charges": "+1/-1", "above_valence_band_eV": 3.53, "below_conduction_band_eV": 1.48}]}, "structure": {"cell": {"a": 7.299, "c": 11.273}, "sites": [["Ba", "4a", 0, 0, 0.25], ["Ba", "8h", 0.1824, 0.6824, 0], ["Si", "4b", 0, 0.5, 0.25], ["O", "4c", 0, 0, 0], ["O", "16l", 0.1272, 0.6272, 0.3373]], "relaxed_in": "r²SCAN", "starting_structure": "a measured one from the Crystallography Open Database"}, "ground_state": {"method": "r²SCAN", "program": "our DFT code", "energy_above_hull_meV_per_atom": 0, "magnetic_order": "none"}, "notes_on_the_results": {"notes": ["VASP then ran HSE06 on four of the defect's structures and on the perfect cell, with the atoms held. Those are the states that were stable in r²SCAN or might become so, and the hybrid hasn't tested any other charge. The valence-band top is the perfect cell's highest level, moved by r²SCAN's step from its k-point to the true top, and the gap of 5.0 eV is HSE06's by our DFT code.", "As the Fermi level rises through the gap, the defect's charge goes from +1 to −1. (+1/−1) lies 3.53 eV above the valence-band top and 1.48 eV below the conduction-band bottom. It takes more than one electron at once (negative U), and there the charge 0 lies 1.09 eV higher.", "Counting from the valence-band top, the study from r²SCAN's energies, in the same gap, has (+1/−1) at 3.47 eV.", "At a charge of +1, it has 1 O at 0.98 Å. At a charge of −1, it has 1 Si at 1.66 Å and 1 Ba at 2.26 Å.", "HSE06 often makes so wide a gap too narrow, by a few tenths of an eV or, in the widest, by over 2 eV, so levels may lie further from one edge or both than is given, and one just inside the true gap may be missed."]}, "run_times": {"this_property": ["Our DFT code, r²SCAN single point (18 atoms, 32 k-points): 8 s on 4 vCPUs (AMD EPYC).", "Our DFT code, HSE06 single point with band energies (18 atoms, 16 k-points, bands at 1 k-point): 31 s on 16 vCPUs (AMD EPYC).", "Our DFT code, r²SCAN single point with band energies (18 atoms, 75 k-points, bands at 4 k-points): 6 s on 4 vCPUs (AMD EPYC).", "Our DFT code, r²SCAN DFPT Γ-point phonons, permittivity and Born charges with their ground state (18 atoms, 32 k-points, 32-point k-mesh for the density and further k-points of its own for the field's response): 26 s on 16 vCPUs (AMD EPYC).", "pydefect, finite-size charge corrections, 18 runs: 2 to 4 s each on 4 vCPUs, summing to 42 s.", "Its runs, timed or not, include those on the perfect crystal, and the semilocal search for the defect's structures."]}}